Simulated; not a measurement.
{"formula": "MnCoZn2", "space_group": "I4/mmm", "property": "magnetic moments under pressure", "method": {"name": "r²SCAN, from cells of slightly less and more volume with the shape and atoms relaxed, at 0 K", "program": "dft", "known_error": "In our tests of r²SCAN on three strongly magnetic metals, the net moment's fall with pressure was within 12% of the measured one in two of them, but three times too small in YFe₂, and in 29 crystals whose d ln m/d ln V was 1 or more, another meta-GGA found no magnetic order in half, and typically differed by a factor of two in the rest."}, "notes": ["The remaining notes are on the crystal's structure and ground state.", "r²SCAN can give a metal moments that are too large, or that the real one lacks, and can choose the wrong order."], "caution": "Some of these results are doubtful; see the notes after them.", "structure": {"cell": {"a": 3.651, "c": 7.661}, "sites": [["Mn", "2a", 0, 0, 0], ["Co", "2b", 0, 0, 0.5], ["Zn", "4d", 0, 0.5, 0.25]], "relaxed_in": "r²SCAN", "starting_structure": "a calculated one from the Alexandria database"}, "values": {"log_moment_slope_with_log_volume": 0.53, "hydrostatic_bulk_modulus_GPa": 131}, "ground_state": {"method": "r²SCAN", "program": "dft", "energy_above_hull_meV_per_atom": 0, "magnetic_order": "ferromagnetic"}, "notes_on_the_results": {"notes": ["With 2% less and more volume (steps of 0.02 in ln V), and the shape and atoms relaxed, in the same magnetic order, the pressure changes by +2.76 and −2.50 GPa, which is a bulk modulus of 131 GPa. Each 1% of volume changes a by 0.30% and c by 0.41%.", "The integral of the spin density's size, which is 1.44 μB per atom, changes by −1.05% when squeezed and by +1.07% when stretched, so d ln m/d ln V is 0.53. The net moment changes by −0.038 and +0.039 μB per formula unit.", "In this method a strain lowers the structure's energy, so it is mechanically unstable, and these results are for it with its symmetry kept."]}, "run_times": {"this_property": ["r²SCAN relaxation in a fixed cell, 5 runs (4 atoms, 3,888 k-points, spin-polarised, 1 step): 8 to 20 s each on 16 vCPUs, summing to 68 s."]}}